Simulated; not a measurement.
{"stack_from_the_bottom_up": "Ag(111) | Rh(111)", "subject": "The electrical resistance and the adhesion of a clean, sharp join of two conductors, as at the floor of a via in a chip's wiring.", "series": ["Sharp joins with Ag(111) (what changes is the other conductor, and with it the match of the lattices)", "Sharp joins with Rh(111) (what changes is the other conductor, and with it the match of the lattices)"], "method": {"structure": "Plane-wave PAW r²SCAN in our DFT code, at 0 K, with a smooth cutoff centred on 450 eV and no spin–orbit coupling. The slab has 145 atoms and 97 Å², with vacuum beyond it and a dipole correction. Its crystals share one plane lattice, at which each bulk was relaxed along the normal. Each lead's outer planes keep that bulk's spacing, and the upper ones move as one block. The rest was relaxed with 8 k-points in the plane and 0.2 eV of Gaussian smearing, without spin.", "search": "The learned potentials PET-MAD-XS and PET-MAD proposed forms, in 360 relaxations and short anneals. Those varied each crystal's translation and twin, and the number of each lead's atoms at its face (by whole formula units), which come from or go to its bulk. 2 of 2 independent searches ended within 0.01 J/m² of PET-MAD's lowest. r²SCAN relaxed 7 forms, and the lowest that kept both leads' crystals whole is given. The faces, their terminations and orientation, and the repeat were chosen, and not searched. The interfaces were kept sharp, so mixing and reaction weren't tried.", "resistance": "Landauer transmission at zero bias between two semi-infinite perfect crystals, from plane-wave PAW DFT in our DFT code, in r²SCAN, PBEsol and LAK (the meta-GGA of Lebeda, Aschebrock and Kümmel), all on one structure. The junction's potential comes from a slab of 277 atoms, with about 15 Å or more of each crystal, k-points that span 38 Å or more, a Gaussian smearing of 0.1 eV and no search for lower electronic states. Each crystal's potential comes from a bulk run of its own. The plane waves fade out smoothly around 450 eV in r²SCAN, 360 eV in PBEsol and 570 eV in LAK. The conductance per area, G, is averaged over the electrons' energies at 300 K, with the atoms at rest, and is summed over 52 inequivalent k-points in r²SCAN, on a fixed mesh of 10×10. With G₁ and G₂ the perfect crystals' ballistic conductances, the specific resistance is 1/G − (1/G₁ + 1/G₂)/2, a formula that takes the arriving electrons' directions to be randomised. 1 fΩ m² is 10⁻¹⁵ Ω m².", "adhesion": "The work of adhesion parts two materials. A bare lead is left with a perfect, pure face, for which any atoms come from or go to its bulk. Each half keeps the stack's plane lattice, and was shaken and relaxed by r²SCAN, with no search for reconstructions. The energies are single points with 16 k-points and 0.15 eV of smearing, extrapolated to none, each with a search for lower electronic states, which tries other magnetic orders in r²SCAN only. PBEsol and RPBE use r²SCAN's structures, scaled evenly to their own mean volume of the two leads."}, "checks_and_errors": {"resistance": "This method missed its lab check. On sharp joins of 27 pairs of elemental metals, the main method differed from the resistances measured in cold, mostly sputtered multilayers by a factor of 1.8 on average, with 16 too high, and several off by over threefold. A magnet counted by a quarter of the sum of its two spins' resistances. Without the 4 pairs that mix most in those samples the mean factor was 1.6. Where two pairs' measurements differ by over 75%, it ordered them rightly 83% of the time. Through a layer of h-BN it was many orders of magnitude under the one measurement, whose transferred sheet may not have been in clean contact. We found no usable measurement for a conducting liner, a residue or a compound's join. As a second code, SIESTA with TBtrans repeated 88 of our smaller junctions in PBEsol, on the same structures and by the same formula. Of those, 53 had a liner or residue, and 81 were drawn at random. It gave no result on 2 more. It hadn't finished 2 more. Our DFT code's whole resistance differed from SIESTA's by a median 1.9%, and by at most 17%.", "adhesion": "Works of adhesion missed our lab check, on 12 similar pairs, nearly all with Cu. Clean cells at 0 K differed from the measurements, most of which were made hot, by 99% of their size on average (10 too high).", "our_tests_of_these_stacks": "In 12 stacks, longer leads with refined k-points moved the resistance by under 4%, but by 9% through graphene. In eight, denser k-points moved the work by under 1%. Relaxing 4 Å more of each lead moved the work by up to 3%, and the resistance by up to 4% in six joins and by 5, 9 and 21% through three crystalline films. In 12 joins drawn at random, a search of twice the effort from another seed found a form over 0.01 J/m² lower once, by 0.02 J/m². Another orientation can change both values far more.", "limits": "A real join is often rough, mixed or contaminated. A small repeat has no widely spaced misfit dislocations, and fixes the crystals' orientation and strain."}, "layers_in_r²SCAN": {"lower Ag": {"crystal": "fcc", "surface_cells": 13, "principal_strains_in_the_plane_percent": [1.4, 1.4], "strain_along_the_normal_percent": -1.3}, "upper Rh": {"crystal": "fcc", "surface_cells": 16, "principal_strains_in_the_plane_percent": [-1.3, -1.3], "strain_along_the_normal_percent": 0.7, "least_angle_between_its_closest_rows_and_those_of_the_crystal_below_deg": 14}, "atoms_added_to_the_lower_and_the_upper_lead's_perfect_face": [0, 0]}, "resistance": {"by_method": {"r²SCAN": {"specific_resistance_fOhm_m2": 0.576, "conductance_per_fOhm_m2": 0.726, "perfect_crystal's_ballistic_conductance_per_fOhm_m2": {"lower Ag": 0.866, "upper Rh": 2.23}, "percent_of_channels_reflected": {"lower Ag": 16.2, "upper Rh": 67.5}, "percent_that_must_reflect_for_want_of_a_channel_at_the_same_wavevector_of_this_cell": {"lower Ag": 0.0, "upper Rh": 61.0}, "change_in_the_resistance_on_every_other_k_point_percent": 1.7}, "PBEsol": {"specific_resistance_fOhm_m2": 0.575, "conductance_per_fOhm_m2": 0.7252, "perfect_crystal's_ballistic_conductance_per_fOhm_m2": {"lower Ag": 0.864, "upper Rh": 2.22}, "percent_of_channels_reflected": {"lower Ag": 16.1, "upper Rh": 67.4}, "percent_that_must_reflect_for_want_of_a_channel_at_the_same_wavevector_of_this_cell": {"lower Ag": 0.0, "upper Rh": 61.0}, "change_in_the_resistance_on_every_other_k_point_percent": -0.8}, "LAK": {"specific_resistance_fOhm_m2": 0.566, "conductance_per_fOhm_m2": 0.7331, "perfect_crystal's_ballistic_conductance_per_fOhm_m2": {"lower Ag": 0.87, "upper Rh": 2.24}, "percent_of_channels_reflected": {"lower Ag": 15.7, "upper Rh": 67.3}, "percent_that_must_reflect_for_want_of_a_channel_at_the_same_wavevector_of_this_cell": {"lower Ag": 0.0, "upper Rh": 61.0}, "change_in_the_resistance_on_every_other_k_point_percent": 2.3}}, "range_across_methods_as_percent_of_their_mean": 1.7, "what_it_adds_to_a_via_of_10_by_10_nm_in_r²SCAN_ohm": 5.76, "specific_resistance_if_the_join_scattered_every_electron_at_random_from_r²SCAN's_leads_fOhm_m2": 0.802}, "adhesion": {"lower Ag | upper Rh": {"work_of_adhesion_J_m2": {"r²SCAN": 2.34, "PBEsol": 2.53, "RPBE": 1.64}, "work_functions_of_the_parted_faces_in_r²SCAN_eV": {"lower half": 4.38, "upper half": 5.18}}}, "other_low_forms": [{"r²SCAN_energy_over_the_given_form_J_m2": 0.004, "r²SCAN_specific_resistance_fOhm_m2": 0.576}], "with_copper_for_comparison": {"Ag(111) | Cu(111)": {"specific_resistance_fOhm_m2": {"r²SCAN": 0.248, "PBEsol": 0.238, "LAK": 0.262}, "work_of_adhesion_J_m2": {"r²SCAN": 2.04, "PBEsol": 2.21, "RPBE": 1.32}}, "Cu(111) | Rh(111)": {"specific_resistance_fOhm_m2": {"r²SCAN": 0.422, "PBEsol": 0.427, "LAK": 0.418}, "work_of_adhesion_J_m2": {"r²SCAN": 3.27, "PBEsol": 3.48, "RPBE": 2.46}}}, "bonds_and_charges_in_r²SCAN": {"lower Ag | upper Rh": {"spacing_of_the_two_first_layers_A": 2.46, "their_ranges_of_heights_A": [0.12, 0.13], "pairs_of_the_two_materials": {"Ag-Rh": {"shortest_A": 2.64, "within_3.44_A": {"per_nm2": 38.0, "mean_A": 2.9}}}, "atoms_at_the_interface": {"lower Ag": {"Ag": {"atoms": 13, "mean_bader_charge_e": 0.04, "mean_hirshfeld_moment_muB": 0.0}}, "upper Rh": {"Rh": {"atoms": 16, "mean_bader_charge_e": -0.06, "mean_hirshfeld_moment_muB": -0.01}}}}, "the leads' deeper relaxed planes": {"lower Ag": {"Ag": {"atoms": 26, "mean_bader_charge_e": 0.0, "mean_hirshfeld_moment_muB": 0.0}}, "upper Rh": {"Rh": {"atoms": 32, "mean_bader_charge_e": 0.01, "mean_hirshfeld_moment_muB": -0.03}}}, "net_bader_charge_e_per_nm2": {"lower Ag": 0.6, "upper Rh": -0.6}}, "notes": ["r²SCAN found moments of up to 0.3 μB in the stack and 0.3 μB in the upper half, counting the slab's far faces. The other methods' single points lost them, so those moments may be an artefact of r²SCAN."], "structure": {"about": "The relaxed slab. Its first 26 atoms and its next 32 are perfect crystal, which the lower and the upper lead continue.", "cell_A": [[10.6079, 0.0, 0.0], [-5.3039, 9.1867, 0.0], [0.0, 0.0, 34.0]], "atoms_A": [["Ag", 5.712, 4.711, 8.839], ["Ag", 4.896, 7.538, 8.839], ["Ag", 9.384, 1.178, 8.839], ["Ag", -2.04, 4.004, 8.839], ["Ag", -2.856, 6.831, 8.839], ["Ag", 1.632, 0.471, 8.839], ["Ag", 0.816, 3.298, 8.839], ["Ag", 0.0, 6.124, 8.839], ["Ag", -0.816, 8.951, 8.839], ["Ag", 3.672, 2.591, 8.839], ["Ag", 2.856, 5.418, 8.839], ["Ag", 2.04, 8.244, 8.839], ["Ag", 6.528, 1.884, 8.839], ["Ag", 4.488, 5.889, 6.5], ["Ag", 3.672, 8.716, 6.5], ["Ag", 8.16, 2.356, 6.5], ["Ag", 7.344, 5.182, 6.5], ["Ag", -4.08, 8.009, 6.5], ["Ag", 0.408, 1.649, 6.5], ["Ag", -0.408, 4.476, 6.5], ["Ag", -1.224, 7.302, 6.5], ["Ag", 3.264, 0.942, 6.5], ["Ag", 2.448, 3.769, 6.5], ["Ag", 1.632, 6.596, 6.5], ["Ag", 6.12, 0.236, 6.5], ["Ag", 5.304, 3.062, 6.5], ["Rh", 7.123, 4.373, 24.904], ["Rh", -0.833, 4.373, 24.904], ["Rh", 1.819, 4.373, 24.904], ["Rh", 4.471, 4.373, 24.904], ["Rh", 5.797, 2.076, 24.904], ["Rh", 8.449, 2.076, 24.904], ["Rh", 0.493, 2.076, 24.904], ["Rh", 3.145, 2.076, 24.904], ["Rh", -0.833, 8.966, 24.904], ["Rh", 1.819, 8.966, 24.904], ["Rh", 4.471, 8.966, 24.904], ["Rh", -3.485, 8.966, 24.904], ["Rh", -2.159, 6.669, 24.904], ["Rh", 0.493, 6.669, 24.904], ["Rh", 3.145, 6.669, 24.904], ["Rh", 5.797, 6.669, 24.904], ["Rh", 5.797, 3.607, 27.114], ["Rh", 8.449, 3.607, 27.114], ["Rh", 0.493, 3.607, 27.114], ["Rh", 3.145, 3.607, 27.114], ["Rh", 4.471, 1.311, 27.114], ["Rh", 7.123, 1.311, 27.114], ["Rh", 9.775, 1.311, 27.114], ["Rh", 1.819, 1.311, 27.114], ["Rh", -2.159, 8.201, 27.114], ["Rh", 0.493, 8.201, 27.114], ["Rh", 3.145, 8.201, 27.114], ["Rh", 5.797, 8.201, 27.114], ["Rh", 7.123, 5.904, 27.114], ["Rh", -0.833, 5.904, 27.114], ["Rh", 1.819, 5.904, 27.114], ["Rh", 4.471, 5.904, 27.114], ["Ag", 9.439, 1.17, 15.865], ["Ag", -2.138, 3.948, 15.866], ["Ag", -3.052, 7.033, 15.862], ["Ag", 1.663, 0.718, 15.85], ["Ag", 0.751, 3.409, 15.867], ["Ag", -0.277, 6.093, 15.852], ["Ag", -0.86, 8.973, 15.76], ["Ag", 3.869, 2.656, 15.857], ["Ag", 2.854, 5.339, 15.878], ["Ag", 1.916, 8.033, 15.859], ["Ag", 6.653, 1.725, 15.848], ["Ag", 5.746, 4.804, 15.879], ["Ag", 4.755, 7.568, 15.88], ["Ag", 8.149, 2.356, 13.497], ["Ag", 7.323, 5.234, 13.536], ["Ag", -4.159, 8.084, 13.524], ["Ag", 0.373, 1.69, 13.498], ["Ag", -0.464, 4.479, 13.499], ["Ag", -1.295, 7.322, 13.49], ["Ag", 3.249, 0.987, 13.488], ["Ag", 2.439, 3.757, 13.534], ["Ag", 1.567, 6.542, 13.523], ["Ag", 6.099, 0.216, 13.489], ["Ag", 5.345, 3.084, 13.522], ["Ag", 4.455, 5.902, 13.535], ["Ag", 3.599, 8.719, 13.535], ["Ag", 6.927, 3.557, 11.172], ["Ag", 6.097, 6.379, 11.185], ["Ag", 10.571, 0.012, 11.171], ["Ag", -0.835, 2.837, 11.155], ["Ag", -1.653, 5.665, 11.164], ["Ag", -2.479, 8.497, 11.168], ["Ag", 2.022, 2.131, 11.163], ["Ag", 1.211, 4.941, 11.171], ["Ag", 0.387, 7.771, 11.168], ["Ag", 4.887, 1.428, 11.168], ["Ag", 4.07, 4.248, 11.184], ["Ag", 3.238, 7.069, 11.184], ["Ag", 7.732, 0.713, 11.164], ["Rh", 0.535, 6.708, 18.336], ["Rh", 3.152, 6.704, 18.272], ["Rh", 5.819, 6.645, 18.271], ["Rh", -2.107, 6.653, 18.339], ["Rh", -0.803, 4.381, 18.273], ["Rh", 1.817, 4.371, 18.3], ["Rh", 4.434, 4.363, 18.273], ["Rh", 7.119, 4.373, 18.301], ["Rh", 8.422, 2.101, 18.276], ["Rh", 0.482, 2.044, 18.275], ["Rh", 3.103, 2.037, 18.342], ["Rh", 5.74, 2.093, 18.341], ["Rh", 1.808, 9.021, 18.342], ["Rh", 4.471, 8.967, 18.301], ["Rh", -3.471, 8.91, 18.338], ["Rh", -0.832, 8.966, 18.404], ["Rh", -0.807, 5.895, 20.498], ["Rh", 1.837, 5.901, 20.486], ["Rh", 4.474, 5.903, 20.467], ["Rh", 7.133, 5.9, 20.486], ["Rh", 8.459, 3.615, 20.479], ["Rh", 0.497, 3.596, 20.479], ["Rh", 3.14, 3.602, 20.487], ["Rh", 5.794, 3.621, 20.487], ["Rh", 7.121, 1.335, 20.5], ["Rh", 9.766, 1.314, 20.479], ["Rh", 1.801, 1.294, 20.5], ["Rh", 4.461, 1.316, 20.521], ["Rh", 0.507, 8.207, 20.52], ["Rh", 3.148, 8.208, 20.487], ["Rh", 5.79, 8.188, 20.486], ["Rh", -2.156, 8.187, 20.519], ["Rh", -2.154, 5.138, 22.709], ["Rh", 0.5, 5.134, 22.711], ["Rh", 3.146, 5.137, 22.705], ["Rh", 5.797, 5.14, 22.704], ["Rh", 7.123, 2.849, 22.711], ["Rh", -0.833, 2.842, 22.707], ["Rh", 1.816, 2.837, 22.71], ["Rh", 4.468, 2.845, 22.712], ["Rh", 5.797, 0.55, 22.719], ["Rh", 8.447, 0.549, 22.71], ["Rh", 0.486, 0.541, 22.711], ["Rh", 3.141, 0.542, 22.719], ["Rh", -0.828, 7.432, 22.719], ["Rh", 1.824, 7.435, 22.712], ["Rh", 4.469, 7.434, 22.705], ["Rh", -3.487, 7.43, 22.712]]}, "run_times": ["r²SCAN relaxation of a bulk crystal, in our DFT code, 2 runs (1 atoms): 4 to 7 s each on 8 vCPUs (AMD EPYC).", "r²SCAN relaxation of the bulk crystals on their common plane lattice, in our DFT code (1 atoms): 46 s on 16 vCPUs (Intel Xeon).", "search for the stack's forms with the learned potentials PET-MAD-XS and PET-MAD, 2 runs (145 atoms): 815 s each on 16 vCPUs (AMD EPYC, Intel Xeon).", "r²SCAN relaxation of the stack, in our DFT code, 7 runs (144 to 146 atoms): 150 to 375 s each on 32 vCPUs (AMD EPYC, Intel Xeon).", "r²SCAN single point of a strained bulk crystal, in our DFT code, 2 runs (1 atoms): 18 to 24 s each on 16 vCPUs (AMD EPYC, Intel Xeon).", "r²SCAN single point, in our DFT code, 2 runs (145 atoms): 154 to 166 s each on one H100.", "r²SCAN relaxation of one of the parted halves, in our DFT code, 2 runs (65 to 80 atoms): 84 to 170 s each on 16 vCPUs (AMD EPYC, Intel Xeon).", "r²SCAN single point, in our DFT code, 2 runs (65 to 80 atoms): 1,195 to 10,522 s each on 16 vCPUs (Intel Xeon).", "PBEsol relaxation of a bulk crystal, in our DFT code, 2 runs (1 atoms): 8 to 9 s each on 8 vCPUs (AMD EPYC).", "PBEsol single point, in our DFT code (65 atoms): 580 s on 16 vCPUs (Intel Xeon).", "RPBE relaxation of a bulk crystal, in our DFT code, 2 runs (1 atoms): 6 to 7 s each on 8 vCPUs (AMD EPYC).", "RPBE single point, in our DFT code (65 atoms): 570 s on 16 vCPUs (Intel Xeon).", "PBEsol single point, in our DFT code, 2 runs (80 to 145 atoms): 17 to 30 s each on one H100.", "RPBE single point, in our DFT code (80 atoms): 450 s on 32 vCPUs (Intel Xeon).", "RPBE single point, in our DFT code (145 atoms): 32 s on one H100.", "r²SCAN transmission in our DFT code, 2 runs (277 atoms): 192 to 196 s each on one H100.", "PBEsol transmission in our DFT code (277 atoms): 163 s on one H100.", "LAK transmission in our DFT code (277 atoms): 262 s on one H100."]}